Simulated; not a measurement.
{"step": "Hf(HBr)(NH2)Br2* → Hf(NH2)Br2* + HBr*", "face": "HfN(100)", "about": "Part of a network of reactions for the thermal atomic layer deposition of HfN on itself. The slab was cut from the crystal at rev-vdW-DF2's lattice (a = 4.529 Å), and is 6.9 Å thick, with its lowest 50% of atoms held and Hf and N outermost. In rev-vdW-DF2 it had the lowest surface energy of 6 endings with the film's own formula, of 6 low-index faces that aren't polar, each in its smallest cell. In rev-vdW-DF2's tests of this slab with Cl, CO and an adatom, a finer k-mesh than the energies' moved an energy of adsorption by up to 0.02 eV (1.1%), a wider cell (where the site was the same) by 0.01 eV (0.6%), and more held layers by 0.07 eV (3.0%), where the percentages are of those energies' mean size. Its low work function can bring the program's warning of density in the vacuum, but 7.5 Å more vacuum moved the energies of NH₃, NH₂ and Br by at most 0.001 eV (0.1% of their binding). Vibrations are taken on a rigid slab, so by the reduced mass the stretch of a bond to one of its N, other than H's, can be a quarter or more too low.", "method": "Plane-wave PAW DFT in our DFT code. rev-vdW-DF2 made the structures and vibrations, from starts that learned potentials proposed, and r²SCAN+rVV10, optB88-vdW and RPBE are single points on those structures. optB88-vdW is close kin to rev-vdW-DF2, so their agreement shows little, and RPBE has no dispersion, so it binds large fragments too weakly. A star marks what is adsorbed. Each fragment is alone in its cell on a clean face, where a film that grows is crowded and rough. Energies are electronic, with no zero-point energy unless they say so. The slab is Hf40N40, with its lowest 40 atoms held, in a cell of 1.03 nm² by 25 Å, with a dipole correction. Its k-mesh is 2×2 shifted for structures and 3×3 for energies, which are extrapolated from a Gaussian smearing of 0.2 eV. Each energy had a search for lower electronic states. rev-vdW-DF2's also tested for a magnet, and the other methods have spin only where it found one. Wavenumbers are with the slab held still, so by the reduced mass the stretch of a bond to one of its atoms is too low, by up to about half where that atom is much the lighter. Reactants and products are each at their lowest found, and apart, from runs that aren't among those timed here. Atoms count as bonded within 1.22 times the sum of their covalent radii plus 0.1 Å, and hollows of different stacking aren't told apart.", "search": "The learned potential PET-MAD began 18 scans and 40 guesses with the bonds half made, and refined the lowest, which it also tried at 24 other places. Another learned potential climbed from 32 copies of the lowest tops. A second search began from a low pose of Hf(HBr)(NH2)Br2* that DFT had relaxed. DFT tried 2 of the lowest paths, and a lower one may exist. Moves between sites and conformers are taken to be faster than the step. One calculator jumped between all these structures, which is the likely cause of any warning on its trajectory's energy.", "known_errors": ["Against 15 barriers of small molecules on Ru, Rh, Ir and NiAl, derived from measurements (three are those of functionals that match molecular beams, one of them RPBE), the mean absolute error was 0.41 eV (46% of the mean size) in rev-vdW-DF2, 0.50 (55%) in r²SCAN+rVV10, 0.35 (39%) in optB88-vdW and 0.16 (18%) in RPBE. On average rev-vdW-DF2 put the 7 from the gas 0.56 eV (77%) too low, the 5 splittings on the surface 0.29 eV (31%) too low and the 3 recombinations 0.28 eV (22%) too high. In rev-vdW-DF2, 29 differences between them of over 0.2 eV (0.87 on average) were 58% off, and 86% had the right sign. So rev-vdW-DF2 missed our pass mark (0.2 eV and 25%, with differences under 50% off and 85% right in sign). RPBE met it. Trends between faces are barely tested. No measured case had a halogen, a precursor or a large ligand, or was on Mo or a silicide.", "In all 26 whole reactions that were checked against tabulated enthalpies (of metal halides, carbonyls and RuO₄), all four methods put the way from the gaseous precursor to the film too far uphill, by a mean 1.6 to 1.9 eV a molecule (47% to 57% of the mean size). Their spread doesn't show this error, and how it's shared among the steps is unknown.", "A random 162 steps were searched again on PET-MAD alone, about three times as hard and from another seed. In rev-vdW-DF2 its top was over 0.1 eV lower (about 14% of a typical barrier) in 24, and that much higher in 11. Only 10 of the lower ones were converged saddles that lead to the products, and those were at most 0.5 eV lower.", "As a test of the program alone, VASP made r²SCAN+rVV10 single points on the same structures for 1099 steps of smaller fragments without spin. Its barriers differed from our DFT code's by a mean 0.004 eV (0.6% of their mean size), and by at most 0.03."], "outcome": "On the lowest proposed path DFT couldn't converge this step's saddle, so the barrier is only an estimate, which may be too high or too low. The top is no stationary point: DFT relaxed it with its reacting coordinates held where PET-MAD's path was highest, and with springs on any other bond within the adsorbate that was about to part. ", "in_rev-vdW-DF2": {"apart": {"Hf(HBr)(NH2)Br2*": "Hf to 4 Hf and 1 N; Br to 1 Hf (×3); N to 1 Hf", "Hf(NH2)Br2*": "Hf to 4 Hf and 1 N; Br to 1 Hf (×2); N to 1 Hf"}, "at_the_top": {"bonds_to_the_slab_Å": {"Hf1–N(s)": [2.07], "Hf1–Hf(s)": [3.09, 3.12, 3.13, 3.18], "Br4–Hf(s)": [2.79], "Br5–Hf(s)": [2.82], "N6–Hf(s)": [2.28]}, "own_bonds_Å": {"Br2–H3": 1.52, "Hf1–Br4": 2.75, "Hf1–Br5": 2.65, "Hf1–N6": 2.18, "N6–H7": 1.03, "N6–H8": 1.03}, "bader_charge_e": -0.69, "bader_charges_e": {"Hf1": 1.57, "Br2": -0.29, "H3": 0.02, "Br4": -0.68, "Br5": -0.68, "N6": -1.34, "H7": 0.36, "H8": 0.35}, "work_function_eV": {"clean": 2.87, "with_it": 3.52}, "d_band_centre_of_the_bonded_atoms_when_clean_eV": 1.44, "largest_move_of_a_slab_atom_Å": 0.15, "wavenumbers_cm-1": "39i 21 34 43 51 63 73 99 105 143 158 170 190 313 326 342 472 516 649 666 1471 1757 3334 3413", "structure_Å": "Hf1 0.00 0.00 2.07; Br2 -3.18 0.84 3.40; H3 -4.07 0.88 4.64; Br4 2.33 -1.29 2.75; Br5 1.04 2.34 2.77; N6 -0.97 -1.94 2.27; H7 -1.91 -1.90 2.67; H8 -0.45 -2.68 2.77; Hf(s) 1.08 2.03 -0.04; Hf(s) 2.13 -1.08 -0.03; Hf(s) -2.04 1.00 -0.02; Hf(s) -1.00 -2.11 0.00; N(s) 0.05 -0.06 0.01"}}, "notes": ["HBr* has no energy, as it relaxed to Br* + H*."], "doubts": ["Some of these results are doubtful; see the notes after them."], "notes_on_the_results": {"doubts": ["Hf(HBr)(NH2)Br2* has a force of 0.36 eV/Å in the run that gave its energy.", "No minimum was found for HBr on this face, so the barrier leaves out the products. With HBr as a gas they lie 0.85 eV above the reactants in rev-vdW-DF2, and 0.42 eV above this top, so freeing it takes at least that much more."]}, "run_times": ["a search for a fragment's poses with the learned potential PET-MAD (88 atoms): 447 s on 16 vCPUs (Intel Xeon).", "a search for a step's saddles with the learned potential PET-MAD, 2 runs (88 atoms): 1,170 to 1,829 s each on 16 vCPUs (AMD EPYC, Intel Xeon).", "rev-vdW-DF2 search for a saddle and its ends in our DFT code, with the learned potential PET-MAD choosing the steps, 4 runs (88 atoms): 1,186 to 14,805 s each on 16 vCPUs (AMD EPYC, Intel Xeon).", "rev-vdW-DF2 relaxation of a slab in our DFT code (80 atoms): 41 s on 16 vCPUs (AMD EPYC).", "rev-vdW-DF2 single point on a slab in our DFT code, with a search for lower electronic states, 3 runs (80 to 88 atoms): 50 to 935 s each on 16 vCPUs (AMD EPYC, Intel Xeon).", "r²SCAN+rVV10 single point on a slab in our DFT code, with a search for lower electronic states, 2 runs (80 to 88 atoms): 185 to 285 s each on 16 vCPUs (AMD EPYC, Intel Xeon).", "optB88-vdW single point on a slab in our DFT code, with a search for lower electronic states, 2 runs (80 to 88 atoms): 68 to 84 s each on 16 vCPUs (AMD EPYC).", "RPBE single point on a slab in our DFT code, with a search for lower electronic states, 2 runs (80 to 88 atoms): 60 to 124 s each on 16 vCPUs (AMD EPYC, Intel Xeon).", "searches for saddles and their ends with a learned potential, and not DFT (88 atoms): 61 s on one shared H100.", "rev-vdW-DF2 force constants of an adsorbate by finite differences in our DFT code, 2 runs (88 atoms): 1,190 to 1,461 s each on 16 vCPUs (AMD EPYC, Intel Xeon)."]}